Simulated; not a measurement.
{"formula": "V5Si3", "space_group": "I4/mcm", "property": "relaxed structure and ground state", "method": {"name": "r²SCAN", "program": "dft", "in_general": "The crystal is relaxed with density functional theory in a plane-wave PAW code, using r²SCAN, a meta-GGA functional, with spin. DFT starts from a learned potential's guess (PET-MAD or PET-OMat) where that lies near the starting structure, and from the starting structure too where the guess goes far. A few collinear magnetic orders are tried wherever a moment survives, and the relaxation keeps the starting symmetry unless such an order lowers it. All this is at 0 K, for perfectly ordered crystals, without zero-point energy, spin–orbit coupling, a Hubbard U or long-range dispersion forces."}, "values": {"volume_Å3_per_atom": 12.83, "density_g_per_cm3": 5.48, "formation_energy_eV_per_atom": -0.622, "cohesive_energy_eV_per_atom": 5.29, "band_gap_eV": 0.0, "magnetic_order": "none"}, "structure": {"cell": {"a": 9.351, "c": 4.697}, "sites": [["V", "4b", 0, 0.5, 0.25], ["V", "16k", 0.0745, 0.2246, 0], ["Si", "4a", 0, 0, 0.25], ["Si", "8h", 0.1659, 0.6659, 0]], "relaxed_in": "r²SCAN", "starting_structure": "a measured one from the Crystallography Open Database", "before_relaxation": {"space_group": "I4/mcm", "cell": {"a": 9.429, "c": 4.756}, "sites": [["V", "4b", 0, 0.5, 0.25], ["V", "16k", 0.074, 0.223, 0], ["Si", "4a", 0, 0, 0.25], ["Si", "8h", 0.17, 0.67, 0]]}}, "measured": ["Measured at an unlisted temperature: a = 9.429 Å and c = 4.756 Å (Acta Chemica Scandinavica 9, 1107, 1955; COD 1539602). The relaxed volume is 2.9% smaller. In the measured cell, the relaxed fractional coordinates put every atom within 0.06 Å of its measured place."], "notes_on_the_results": {"notes": ["Relaxed V₅Si₃: space group I4/mcm, 16 atoms in the primitive cell, 12.83 Å³ per atom, 5.48 g/cm³", "Neighbours: V1 has 10 V (2 at 2.35 and 8 at 2.91 Å) and 4 Si at 2.49 Å. V2 has 6 Si at 2.47 to 2.70 Å and 9 V at 2.66 to 3.13 Å. Si1 has 2 Si at 2.35 Å and 8 V at 2.50 Å. Si2 has 10 V (2 at 2.47, 4 at 2.49 and 4 at 2.70 Å).", "Formation energy: −0.622 eV per atom, from bcc V (space group Im-3m) and Si (space group Fd-3m).", "Cohesive energy: 5.29 eV per atom, from free atoms. The elements' own are V 4.67, Si 4.67. The calculated values leave out spin–orbit coupling, which lowers the cohesive energy of this crystal by 0.03 eV per atom, to 5.26. That estimate has only the changes in the elements' own cohesive energies.", "Magnetism: no moments. No lower state came from starting with parallel or opposed spins.", "Band gap (r²SCAN): none, so it is a metal. The density of states at the Fermi level, averaged over about 0.1 eV, is 0.58 per eV per atom."]}, "run_times": {"this_calculation": ["r²SCAN single point, 16 runs: from 8 s (16 atoms, 45 k-points, spin-polarised) to 70 s (16 atoms, 160 k-points, spin-polarised, light settings) on 4 vCPUs, summing to 7.8 min.", "r²SCAN relaxation (16 atoms, 180 k-points, 6 steps): 16 s on 4 vCPUs (AMD EPYC 9R45).", "r²SCAN single point with band energies (16 atoms, 320 k-points, bands at 129 k-points): 55 s on 4 vCPUs (Intel Xeon Platinum 8488C).", "Together these used 36 vCPU-minutes."]}}